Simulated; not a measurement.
{"formula": "CaLaMg17", "space_group": "R3m", "property": "Bader charges", "method": {"name": "r²SCAN, with Bader's analysis of the density", "program": "our DFT code", "known_error": "In our tests on over 100 crystals, our DFT code's and VASP's mean charges of an element differed by 0.01 e in the median, and by about 0.3 e at most, in perchlorates, where our DFT code's match a calculation with all the electrons."}, "notes": ["A Bader charge is not an oxidation state: in a salt it's usually smaller, and in an alloy it also counts how the atoms share the space.", "Our own script averages the atoms' charges, and gives any maximum of the density on a bond between two like atoms of a non-metal or metalloid to those atoms.", "Electrons between the atoms, as in an electride, count as an atom's unless the density has a maximum there."], "caution": "Some of these results are doubtful; see the notes after them.", "values": {"mean_charges_e": {"Ca": 1.33, "La": 1.13, "Mg": null}, "mean_basin_volumes_Å3": {"Ca": 18.4, "La": 30.8, "Mg": 17.8}, "electrons_outside_the_atoms_per_formula_unit": null}, "structure": {"cell": {"a": 10.348, "c": 15.27}, "sites": [["Ca", "3a", 0, 0, 0.0009], ["La", "3a", 0, 0, 0.3308], ["Mg", "3a", 0, 0, 0.5658], ["Mg", "3a", 0, 0, 0.764], ["Mg", "9b", 0.1635, 0.8365, 0.1512], ["Mg", "9b", 0.1642, 0.8358, 0.4962], ["Mg", "9b", 0.1687, 0.8313, 0.8463], ["Mg", "18c", 0.0004, 0.2997, 0.6646]], "relaxed_in": "r²SCAN", "starting_structure": "a calculated one from the Alexandria database"}, "ground_state": {"method": "r²SCAN", "program": "our DFT code", "energy_above_hull_meV_per_atom": 8, "magnetic_order": "none"}, "notes_on_the_results": {"notes": ["The density has maxima away from the nuclei, whose 11.86 electrons per formula unit belong to no atom.", "Some are so faint that a small change of the density could remove them. Mg has +0.55 e with them and about −0.15 without, so its charge is not settled.", "The basins leave out 26% of the cell, where the density is under 0.001 electrons per bohr³ or belongs to no atom."]}, "run_times": {"this_property": ["Our DFT code, r²SCAN single point with Bader charges (19 atoms, 200 k-points): 58 s on 16 vCPUs (AMD EPYC)."]}}